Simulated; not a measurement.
{"formula": "GdNiCuSi2", "space_group": "I-4m2", "property": "magnetic ground state among collinear orders", "method": {"name": "r²SCAN", "program": "dft", "known_error": "On compounds whose moments are Gd's in our tests, it told rightly whether a magnet has a net moment or is an antiferromagnet in 74 of 88, and gave a net moment to 14 of the 68 antiferromagnets. Its competing phases and elements may have used any of our builds. Put on one zero, their energies agreed within 0.13 meV per atom in nine of ten, but about one magnetic run in fifty ended in another state."}, "notes": ["The moments are spins alone, and a site's is that within a sphere whose radius is about 0.4 of its atom's shortest bond.", "r²SCAN can choose the wrong magnetic order in a metal."], "caution": "Some of these results are doubtful; see the notes after them.", "structure": {"cell": {"a": 3.982, "c": 9.685}, "sites": [["Gd", "2a", 0, 0, 0], ["Ni", "2c", 0, 0.5, 0.25], ["Cu", "2d", 0, 0.5, 0.75], ["Si", "4e", 0, 0, 0.3759]], "relaxed_in": "r²SCAN", "starting_structure": "a calculated one from the Open Quantum Materials Database"}, "values": {"magnetic_order": "antiferromagnetic", "kind_of_order_is_decided_in_this_method": true, "net_moment_μB_per_formula_unit": 0.0, "site_moments_μB": {"Gd": [7.08, -7.08]}, "list_of_orders": [{"order": "the ground state's order (spins opposed in none of the Gd–Gd pairs at 3.98 Å, all at 5.60 Å and none at 5.63 Å)", "energy_meV_per_magnetic_atom": -8.3}, {"order": "spins opposed in half of the Gd–Gd pairs at 3.98 Å, half at 5.60 Å and all at 5.63 Å", "energy_meV_per_magnetic_atom": -3.8}, {"order": "spins opposed in all of the Gd–Gd pairs at 3.98 Å, half at 5.60 Å and none at 5.63 Å", "energy_meV_per_magnetic_atom": -1.6}, {"order": "parallel spins", "energy_meV_per_magnetic_atom": 0}]}, "ground_state": {"method": "r²SCAN", "program": "dft", "energy_above_hull_meV_per_atom": 6}, "notes_on_the_results": {"notes": ["By their coarse meshes of k-points, the list's energies can be several meV off.", "Spins are parallel out to 3.98 Å, and opposed in all of the Gd–Gd pairs at 5.60 Å and in none at 5.63 Å. The spins form alternating (001) layers, 4.8 Å apart.", "This is the lowest state found from four collinear starts. The list's distances and energies, per Gd, are from rougher runs with fewer k-points, on the structure relaxed from parallel spins. With the full k-points, and relaxed only where that promised a gain, this state lies 6.6 meV per Gd below parallel spins. Relaxing this order promised next to no gain, so its structure is the one to which the parallel start relaxed."]}}